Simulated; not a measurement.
{"formula": "C8H7BrO2", "space_group": "P2_1", "property": "electric field gradients and quadrupole couplings", "method": {"name": "r²SCAN+rVV10", "program": "dft", "known_error": "In our tests on 74 crystals, 83 quadrupole couplings of various elements lay typically 10% from the measured ones, and within 25% four times in five, though small ones can be far off."}, "notes": ["The gradients are for atoms at rest. Vzz is the tensor's principal value of largest size. A coupling is the size of eQVzz/h, for the isotope's tabulated quadrupole moment Q (Stone, IAEA, INDC(NDS)-0833, 2021). A site's number counts its element's sites in the structure's order.", "Our tests had no ²H. Where water or a CH₃, NH₃ or NH₄ group turns, a measured coupling is an average, and can be far smaller.", "The remaining notes are on the crystal's structure and ground state.", "In a crystal of molecules, the gap in r²SCAN+rVV10 was typically 35 to 45% narrower than by G₀W₀ in our tests."], "caution": "Some of these results are doubtful; see the notes after them.", "values": {"sites": {"C1": {"Vzz_1e21_V_per_m2": 2.72, "asymmetry": 0.27}, "C2": {"Vzz_1e21_V_per_m2": -3.72, "asymmetry": 0.44}, "C3": {"Vzz_1e21_V_per_m2": 2.59, "asymmetry": 0.26}, "C4": {"Vzz_1e21_V_per_m2": 3.47, "asymmetry": 0.09}, "C5": {"Vzz_1e21_V_per_m2": 3.4, "asymmetry": 0.04}, "C6": {"Vzz_1e21_V_per_m2": 3.39, "asymmetry": 0.12}, "C7": {"Vzz_1e21_V_per_m2": 2.18, "asymmetry": 0.43}, "C8": {"Vzz_1e21_V_per_m2": 5.15, "asymmetry": 0.23}, "H1": {"Vzz_1e21_V_per_m2": 3.59, "asymmetry": 0.13, "isotope": "2H", "quadrupole_coupling_size_MHz": 0.248, "highest_NQR_line_MHz": 0.195}, "H2": {"Vzz_1e21_V_per_m2": 2.85, "asymmetry": 0.07, "isotope": "2H", "quadrupole_coupling_size_MHz": 0.197, "highest_NQR_line_MHz": 0.151}, "H3": {"Vzz_1e21_V_per_m2": 2.84, "asymmetry": 0.06, "isotope": "2H", "quadrupole_coupling_size_MHz": 0.196, "highest_NQR_line_MHz": 0.15}, "H4": {"Vzz_1e21_V_per_m2": 2.73, "asymmetry": 0.07, "isotope": "2H", "quadrupole_coupling_size_MHz": 0.189, "highest_NQR_line_MHz": 0.145}, "H5": {"Vzz_1e21_V_per_m2": 2.59, "asymmetry": 0.09, "isotope": "2H", "quadrupole_coupling_size_MHz": 0.179, "highest_NQR_line_MHz": 0.138}, "H6": {"Vzz_1e21_V_per_m2": 2.88, "asymmetry": 0.04, "isotope": "2H", "quadrupole_coupling_size_MHz": 0.199, "highest_NQR_line_MHz": 0.151}, "H7": {"Vzz_1e21_V_per_m2": 2.56, "asymmetry": 0.08, "isotope": "2H", "quadrupole_coupling_size_MHz": 0.177, "highest_NQR_line_MHz": 0.136}, "O1": {"Vzz_1e21_V_per_m2": -16.4, "asymmetry": 0.97, "isotope": "17O", "quadrupole_coupling_size_MHz": 10.2, "highest_NQR_line_MHz": 2.7}, "O2": {"Vzz_1e21_V_per_m2": -17.0, "asymmetry": 0.2, "isotope": "17O", "quadrupole_coupling_size_MHz": 10.5, "highest_NQR_line_MHz": 3.13}, "Br": {"Vzz_1e21_V_per_m2": 72.6, "asymmetry": 0.1, "Vzz_axis": "towards a neighbouring C", "isotope": "79Br", "quadrupole_coupling_size_MHz": 542, "highest_NQR_line_MHz": 271}}}, "structure": {"cell": {"a": 4.548, "b": 5.292, "c": 15.357, "beta": 94.69}, "sites": [["C", "2a", 0.0186, 0, 0.2589], ["C", "2a", 0.0588, 0.8503, 0.333], ["C", "2a", 0.0931, 0.1247, 0.659], ["C", "2a", 0.1883, 0.4274, 0.8077], ["C", "2a", 0.2979, 0.0537, 0.7264], ["C", "2a", 0.3496, 0.8132, 0.0567], ["C", "2a", 0.3504, 0.2048, 0.8007], ["C", "2a", 0.4194, 0.6301, 0.1307], ["H", "2a", 0.0142, 0.8617, 0.9708], ["H", "2a", 0.0566, 0.0098, 0.6008], ["H", "2a", 0.1431, 0.1722, 0.2525], ["H", "2a", 0.2195, 0.5469, 0.8651], ["H", "2a", 0.2952, 0.9972, 0.0839], ["H", "2a", 0.4224, 0.8807, 0.7211], ["H", "2a", 0.4472, 0.3398, 0.9765], ["O", "2a", 0.1189, 0.7192, -0.0005], ["O", "2a", 0.2885, 0.428, 0.1328], ["Br", "2a", 0.3186, 0.9678, 0.4274]], "relaxed_in": "r²SCAN+rVV10", "starting_structure": "a measured one from the Crystallography Open Database"}, "ground_state": {"method": "r²SCAN+rVV10", "program": "dft", "energy_above_hull_meV_per_atom": 235, "magnetic_order": "none"}, "notes_on_the_results": {"notes": ["Among the atoms of Br, Vzz lies along 2 different directions.", "By Löwdin's projections, Br's p orbital along the axis of Vzz holds 1.21 electrons, and the two across it 1.94 each on average. These counts move charge from anions to cations, so they compare only between sites with like neighbours, and to about 0.03 electron. In our tests such counts followed large changes of a gradient, but not always those of about 10%.", "Where the asymmetry is near 1, Vzz's sign and axis say little.", "The remaining notes are on the crystal's structure and ground state.", "Its volume ends 7% smaller than in the measured structure from which it began. The calculation leaves out thermal and zero-point expansion."]}, "run_times": {"this_property": ["r²SCAN+rVV10 single point with electric field gradients (36 atoms, 112 k-points): 17 s on 16 vCPUs (AMD EPYC).", "r²SCAN+rVV10 single point (36 atoms, 112 k-points): 22 s on 16 vCPUs (AMD EPYC).", "Together these used 10 vCPU-minutes."]}}